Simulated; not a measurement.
{"material": "amorphous In₁₅Sb₅Se₈₀", "nominal_atomic_percent": {"In": 15.0, "Sb": 5.0, "Se": 80.0}, "how_its_cells_were_made": "A learned potential (a NEP) cooled 6 melts of about 100 atoms (starting temperature 1200 K) at 0.7 to 2.1 K/ps, under 0.3 GPa, and another, PET-MAD, annealed them. VASP, in r²SCAN+rVV10 without spin, then relaxed each glass's atoms and volume at 0 K. The melts were cooled under a load, which was chosen to bring six trial glasses near their measured densities. So fast a quench leaves more disorder than a real glass has, and the composition may really crystallise or unmix.", "cell": "Number 1 of 6. One cell's values scatter about the glass's.", "atoms_in_the_cell": {"In": 15, "Sb": 5, "Se": 80}, "structure": {"method": "A learned potential's quench, last relaxed in r²SCAN+rVV10 by our DFT code.", "cubic_cell_side_angstrom": 14.339, "positions_angstrom": {"In": [[10.32, 2.32, 10.49], [6.92, 11.9, 1.85], [8.76, 9.26, 3.88], [7.07, 1.25, 7.13], [4.69, 10.38, 8.95], [4.83, 0.13, 14.23], [10.68, 6.64, 6.11], [10.98, 12.95, 12.49], [7.76, 4.79, 9.22], [9.42, 5.96, 2.56], [13.82, 11.5, 10.73], [4.01, 13.66, 10.74], [7.84, 12.52, 5.32], [1.01, 7.56, 8.17], [6.77, 7.83, 10.92]], "Sb": [[6.04, 0.96, 3.28], [2.95, 3.98, 0.71], [7.83, 8.5, 0.25], [9.19, 5.39, 12.69], [5.79, 11.09, 12.59]], "Se": [[11.07, 3.42, 4.47], [11.5, 12.6, 7.54], [0.88, 11.45, 7.12], [2.42, 9.69, 7.23], [2.15, 8.01, 3.76], [9.03, 0.6, 5.49], [4.17, 7.75, 9.82], [0.48, 4.78, 1.46], [5.5, 9.91, 6.45], [0.27, 6.85, 10.86], [2.1, 11.71, 3.59], [7.29, 0.18, 1.1], [9.42, 3.33, 2.81], [0.27, 8.69, 4.82], [1.5, 1.96, 4.5], [9.19, 7.98, 12.24], [2.16, 7.62, 14.16], [12.03, 5.91, 13.59], [5.8, 4.15, 5.41], [1.06, 12.78, 9.02], [2.85, 5.73, 13.03], [7.86, 2.18, 9.4], [3.44, 11.02, 11.28], [6.66, 13.18, 8.03], [9.34, 13.44, 10.54], [7.79, 7.32, 8.31], [2.7, 9.88, 2.31], [9.3, 11.77, 3.2], [10.78, 13.78, 0.57], [4.49, 11.84, 0.44], [13.19, 6.04, 7.59], [12.34, 7.64, 9.85], [10.19, 8.34, 1.5], [9.3, 2.14, 12.91], [7.05, 10.42, 10.3], [14.22, 12.24, 2.95], [10.33, 4.95, 10.14], [4.29, 13.17, 8.18], [4.68, 2.16, 10.87], [14.21, 1.68, 2.73], [12.63, 1.39, 9.82], [4.88, 6.75, 7.79], [11.58, 10.44, 11.96], [12.0, 5.8, 3.76], [13.15, 4.09, 12.85], [0.32, 14.07, 1.54], [10.04, 8.1, 8.31], [11.23, 1.61, 14.17], [5.17, 4.54, 8.48], [13.18, 14.14, 11.53], [0.03, 6.95, 0.68], [10.01, 11.65, 9.22], [1.56, 2.09, 12.61], [5.46, 8.51, 13.27], [7.51, 5.89, 0.65], [6.47, 9.21, 2.4], [4.07, 5.51, 2.51], [8.32, 6.8, 4.77], [11.4, 9.19, 5.23], [2.47, 3.0, 10.64], [0.12, 2.66, 6.23], [12.89, 10.12, 13.94], [5.54, 12.81, 4.12], [13.89, 4.61, 10.61], [12.59, 8.37, 3.39], [3.73, 1.1, 2.18], [2.29, 14.19, 12.74], [13.35, 9.51, 8.77], [5.25, 2.55, 13.1], [6.01, 4.24, 3.07], [6.3, 13.6, 12.01], [0.31, 11.58, 13.28], [10.79, 0.41, 7.31], [2.36, 5.78, 6.72], [7.85, 10.17, 6.44], [6.76, 5.22, 11.64], [0.26, 5.07, 5.79], [10.28, 4.0, 6.63], [8.2, 11.07, 13.86], [4.85, 2.03, 6.05]]}}, "density": {"method": "The volume that VASP's r²SCAN+rVV10 gave after the learned potential's quench.", "known_error": "It was about 4% under the measured density in 32 chalcogenide glasses and films.", "g_per_cm3": 4.87}, "thermal_conductivity": {"method": "Calculated by the harmonic theory of Allen and Feldman, in r²SCAN+rVV10 without spin, by our plane-wave PAW DFT code. That relaxed the cell's atoms again at its volume, to 0.003 eV/Å, and found its force constants by perturbation theory, at 300 eV and Γ. They were interpolated to 4×4×4 wavevectors. The long-ranged forces of the Born charges are left out in this cell, where the filled and empty levels at that k-point, which may be a defect's, lie within 0.5 eV, and the levels there are smeared by 0.05 eV. A mode's diffusivity sums its couplings to the others by the heat flux, and we gave that sum's delta function a Gaussian's standard deviation of 0.38 meV, which is four spacings of the lower half of the modes. The modes have Bose–Einstein statistics, and the structure is frozen at every temperature. Anharmonicity, the long free paths of sound waves, any electrons' heat and a film's interfaces are left out.", "known_error": "It usually reads low, and it failed its check on changes. For about 35 chalcogenide glasses and films at room temperature, it gave a median of about 0.75 of the measured value, and 0.6 to 1.15 for eight in ten. Most bulk selenides read about 0.7, as did Ge₂Sb₂Te₅, the best-measured film, while one laboratory's films and two Te-rich glasses mostly read high. It followed the changes among bulk Ge–Ga–Se glasses, but among like tellurides it did worse than assuming none. Other temperatures are unchecked, and many such glasses soften or crystallise below 600 K.", "at_300_k_w_per_m_k": 0.15, "along_x_y_and_z_at_300_k_w_per_m_k": [0.133, 0.165, 0.151], "by_temperature_w_per_m_k": {"100 K": 0.136, "150 K": 0.144, "200 K": 0.147, "250 K": 0.149, "300 K": 0.15, "400 K": 0.151, "500 K": 0.151, "600 K": 0.151}}, "notes_on_the_results": {"remarks": ["3 of the 6 melts showed Bragg peaks at first, and ended amorphous only when cooled again, faster."]}, "run_times": ["r²SCAN+rVV10 relaxation, perturbation theory and Allen–Feldman sums in our DFT code (100 atoms): 1,333 s on 16 vCPUs (AMD EPYC)."]}